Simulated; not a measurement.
{"molecule": "Sb(NH2)3", "what": "The cross section and rate for the ionisation of triamidoantimony by electrons, with its polarisability, in the gas", "formula": "H6N3Sb", "ligands": {"NH2": "amido"}, "about": "Each species is calculated as one molecule in vacuum, in its lowest form found. Molecules are chosen to fill series, and some have never been made.", "series": ["The ions of M(NH2)3, in the gas", "The ions of SbX3, in the gas", "The ions of SbH₃₋ₙ(NH2)ₙ, in the gas", "The ions of SbBr₃₋ₙ(NH2)ₙ, in the gas", "The ions of Sb(NH2)ₙ, in the gas"], "method": {"structure": "The lowest form found of the neutral, a singlet, from starts that the learned potential OrbMol-v2 proposed. It was relaxed in ωB97X-D3(BJ), in PySCF.", "cross_section": "The binary-encounter-Bethe (BEB) model of Kim and Rudd (Phys. Rev. A 50, 3954), a formula with no fitted constant, on the binding and kinetic energies of Hartree–Fock orbitals from PySCF 2.15.1. Those are in def2-TZVP. The level with the largest share (91%) of the orbital that ωB97X-D3(BJ)'s ion lacks is moved to ωB97M-V's vertical ionisation energy, as is any that lies above that, and the others keep Hartree–Fock's energies, which are often too deep. The rates depend strongly on those levels, so they're rougher than the peak. It's the total over all the ions that a collision gives, but leaves out excitation followed by autoionisation. Orbitals of like energies are listed together. Atoms beyond Ne have that basis uncontracted, and SBKJC core potentials, after Huo and Kim (Chem. Phys. Lett. 319, 576). Ionisation from those cores is left out.", "on_G₀W₀'s_levels": "The same sum, on ωB97X-D3(BJ)'s orbitals in that basis, with their binding energies from PySCF's G₀W₀ (density-fitted, by analytic continuation), and with no level moved. Each estimates a band of the photoelectron spectrum, without spin–orbit coupling, though beyond about 20 eV a real band often breaks up into satellites. Levels that DFT puts deeper than 40 eV only keep DFT's energies, and are marked so. A level's make-up is Löwdin's, in the free atoms' orbitals.", "dipole_and_polarisability": "ωB97M-V without its VV10 term, in PySCF, with all electrons in x2c-TZVPPall and diffuse functions. The polarisability is the electronic part alone, from the dipole in small static fields."}, "checks_against_measurements": ["On 13 measured peak cross sections of main-group molecules (etchants, CO2 and halides of Si, Ga, Ge and Sn), BEB on Hartree–Fock's levels is off by a mean of 1.54 Å² (20.6%), and it misses the limits that were set beforehand (20% in values, 50% in their differences, and 85% of those with the right sign). Its mean signed error is -9.8%, and its largest is 3.71 Å². Its differences between related molecules are 38% off, and 10 of the 11 that are clearly not zero have the right sign. On those 13, BEB on G₀W₀'s levels is off by 22.7%, and misses the limits too. On 7 more (alcohols, oxides of nitrogen and C2H2), which are too few to judge, the two are off by 12.5% and 20.6%, or 16.1% and 19.5% with a rough value for SiMe4.", "The rates, and the cross sections away from the peak, aren't checked.", "On 240 measured photoelectron bands up to 20 eV, of 50 small closed-shell molecules with no metal (matched in order), G₀W₀ is off by a mean of 0.24 eV (1.6%) and at most 1.0 eV, which passes the limit of 3% that was set beforehand. On 58 measured first bands of closed shells, many with heavy atoms, G₀W₀ is off by a mean of 0.15 eV (1.3%) and at most 0.5 eV, which passes the limit of 3% that was set beforehand. Radicals' aren't checked.", "On 16 measured polarisabilities (of hydrides, halides, three metallocenes and OsO4), ωB97M-V is off by a mean of 0.31 Å³ (3.6%), which passes the limit of 6% that was set beforehand, as do its trends. It had no case like this one, so this counts as unchecked."], "vertical_ionisation_energy_eV": {"ωB97M-V": 8.76, "PBE0-D3(BJ)": 8.56, "r²SCAN-D4": 8.39, "B2GP-PLYP-D3(BJ)": 8.77, "CCSD(T)": 8.81}, "Hartree–Fock_orbitals_[binding_eV,kinetic_eV,electrons]": [[9.2, 26.4, 2, "moved to the ionisation energy"], [10.3, 42.3, 2], [11.7, 38.6, 2], [12.1, 33.5, 2], [13.6, 37.9, 2], [14.7, 36.1, 2], [17.0, 35.6, 2], [17.5, 33.6, 4], [19.4, 23.3, 2], [29.9, 49.4, 4], [30.9, 44.3, 2], [422.6, 601.9, 6]], "BEB_cross_section_Å²": {"10 eV": 0.256, "12 eV": 0.874, "15 eV": 2.28, "20 eV": 4.77, "30 eV": 8.39, "50 eV": 11.3, "70 eV": 11.9, "100 eV": 11.5, "200 eV": 9.08, "500 eV": 5.3, "1000 eV": 3.2}, "its_peak": {"eV": 72, "Å²": 11.9}, "BEB_rate_coefficient_for_Maxwellian_electrons_m³_per_s": {"kT = 2 eV": {"value": 4.6e-16, "with_the_methods'_highest_and_lowest_ionisation_energies": [4.5e-16, 5.4e-16]}, "kT = 3 eV": {"value": 3.2e-15, "with_the_methods'_highest_and_lowest_ionisation_energies": [3.1e-15, 3.5e-15]}, "kT = 5 eV": {"value": 1.8e-14, "with_the_methods'_highest_and_lowest_ionisation_energies": [1.8e-14, 1.9e-14]}, "kT = 10 eV": {"value": 8.8e-14, "with_the_methods'_highest_and_lowest_ionisation_energies": [8.7e-14, 9e-14]}}, "on_G₀W₀'s_levels": {"G₀W₀_levels_[binding_eV,kinetic_eV,electrons,make-up]": [[8.9, 31.8, 2, "53% N 2p, 26% Sb 5p"], [9.2, 43.6, 2, "98% N 2p"], [10.5, 39.9, 2, "84% N 2p"], [11.1, 31.4, 2, "60% N 2p, 26% Sb 5p"], [12.7, 38.1, 2, "71% N 2p"], [13.6, 36.8, 2, "70% N 2p"], [15.9, 36.3, 2, "65% N 2p, 32% H 1s"], [16.3, 34.1, 4, "64% N 2p, 30% H 1s"], [17.8, 23.2, 2, "49% N 2p, 41% Sb 5s"], [25.9, 50.3, 4, "62% N 2s, 29% H 1s"], [26.6, 43.8, 2, "58% N 2s, 26% H 1s"], [391.3, 601.4, 6, "100% N 1s", "DFT's"]], "BEB_cross_section_Å²": {"10 eV": 0.299, "12 eV": 1.19, "15 eV": 2.87, "20 eV": 5.76, "30 eV": 9.73, "50 eV": 12.8, "70 eV": 13.4, "100 eV": 12.8, "200 eV": 10.0, "500 eV": 5.82, "1000 eV": 3.51}, "its_peak": {"eV": 70, "Å²": 13.4}, "BEB_rate_coefficient_for_Maxwellian_electrons_m³_per_s": {"kT = 2 eV": 5.7e-16, "kT = 3 eV": 3.9e-15, "kT = 5 eV": 2.2e-14, "kT = 10 eV": 1e-13}, "agreement": "Its first level, at 8.88 eV, is 1% above ωB97M-V's vertical ionisation energy without its spin–orbit shift. Its peak is 12% above that on Hartree–Fock's levels, and its rate at kT = 3 eV is 23% above theirs."}, "in_ωB97M-V": {"dipole_moment_D": 0.87, "mean_polarisability_Å³": 10.6}, "atoms_in_ωB97X-D3(BJ)_Å": "Sb 0.000 0.000 0.000; N -1.613 -0.148 1.199; H -1.463 -0.003 2.188; H -2.425 0.370 0.887; N -1.193 -0.428 -1.578; H -0.721 -0.318 -2.467; H -1.578 -1.364 -1.532; N 0.081 1.912 -0.631; H 0.626 2.556 -0.074; H -0.814 2.321 -0.866", "run_times": ["ωB97X-D3(BJ) relaxations of a neutral species, with its vibrations, and its single points in four functionals and with spin–orbit coupling, and its ions at that structure, its Hartree–Fock orbitals and its dipole in small fields, in PySCF (10 atoms): 518 s on 4 vCPUs (Intel Xeon).", "ωB97X-D3(BJ) single points of a neutral and its cation, with the neutral's Hartree–Fock orbitals and G0W0 levels, in PySCF (10 atoms): 38 s on 4 vCPUs (AMD EPYC)."]}